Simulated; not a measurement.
{"formula": "C10H10BrO5P", "space_group": "P-1", "property": "orbital make-up of the electronic states", "method": {"name": "r²SCAN+rVV10, with Löwdin's projections of the states", "program": "our DFT code", "known_error": "In our tests on 61 crystals, our DFT code and VASP agreed within 0.05 eV on a centre and 1 point on a share nine times in ten, but another choice of orbitals often changes a share by 10 to 60% of itself, and typically moves a centre by 0.1 eV, or by 0.3 for an early metal's d and 0.7 for a metal's p."}, "notes": ["Our DFT code projects the states on free atoms' orbitals, made orthogonal by Löwdin's method, and our own script averages over energy, so counts and shares are approximate.", "A shell's centre is the mean energy of the middle 80% of its filled states, over all its element's atoms, and its marks are the means around their 10% and 90% points. Its count includes its share of the bonds, so a formally empty shell has one too.", "Energies are from the valence-band top, and states are counted down to −12 eV. A shell may have gaps between its marks, so its centre is a mean and needn't be a level. Weight in a distant band can pull a mark far out, and the centre too.", "The shares of the highest filled and the lowest empty state are means over any states that are degenerate with them. Those within 0.3 eV can differ, since a flatter band nearby can outweigh that state.", "The rest of the states lies in shells that aren't named, such as most elements' outer s, or in no orbital, as between the atoms.", "These states are calculated without spin–orbit coupling, which would split Br 4p.", "The remaining notes are on the crystal's structure and ground state.", "In a crystal of molecules, the gap in r²SCAN+rVV10 was typically 35 to 45% narrower than by G₀W₀ in our tests."], "caution": "Some of these results are doubtful; see the notes after them.", "values": {"filled_shells": {"C 2p": {"electrons_per_atom": 2.8, "centre_eV": -4.95, "lower_mark_eV": -9.3, "upper_mark_eV": -1.2}, "H 1s": {"electrons_per_atom": 0.6, "centre_eV": -6.28, "lower_mark_eV": -10.3, "upper_mark_eV": -3.2}, "P 3p": {"electrons_per_atom": 1.3, "centre_eV": -6.55, "lower_mark_eV": -9.2, "upper_mark_eV": -4.2}, "O 2p": {"electrons_per_atom": 4.8, "centre_eV": -4.42, "lower_mark_eV": -8.9, "upper_mark_eV": -1.9}, "Br 4p": {"electrons_per_atom": 5.0, "centre_eV": -2.27, "lower_mark_eV": -5.5, "upper_mark_eV": -0.9}}, "shares_within_0.3_eV_of_the_valence_band_top_percent": {"C 2p": 70, "Br 4p": 20, "O 2p": 7, "H 1s": 1, "P 3p": 1, "the rest": 2}, "shares_within_0.3_eV_of_the_conduction_band_bottom_percent": {"C 2p": 80, "O 2p": 12, "Br 4p": 2, "H 1s": 1, "P 3p": 1, "the rest": 4}, "shares_of_the_highest_filled_state_percent": {"C 2p": 71, "Br 4p": 19, "O 2p": 7, "H 1s": 1, "P 3p": 1, "the rest": 2}, "shares_of_the_lowest_empty_state_percent": {"C 2p": 80, "O 2p": 13, "Br 4p": 1, "H 1s": 1, "the rest": 4}}, "structure": {"cell": {"a": 7.07, "b": 7.77, "c": 10.569, "alpha": 68.85, "beta": 83.3, "gamma": 84.66}, "sites": [["C", "2i", 0.0175, 0.109, 0.1736], ["C", "2i", 0.076, 0.7078, 0.4533], ["C", "2i", 0.0886, 0.752, 0.5699], ["C", "2i", 0.0839, 0.2639, 0.3388], ["C", "2i", 0.1345, 0.2107, 0.2302], ["C", "2i", 0.2323, 0.7063, 0.3617], ["C", "2i", 0.2674, 0.7981, 0.59], ["C", "2i", 0.3288, 0.2494, 0.1617], ["C", "2i", 0.4072, 0.7491, 0.3868], ["C", "2i", 0.4255, 0.7959, 0.4998], ["H", "2i", 0.0607, 0.3269, 0.5653], ["H", "2i", 0.0831, 0.9777, 0.7484], ["H", "2i", 0.111, 0.4326, 0.9087], ["H", "2i", 0.1108, 0.0199, 0.1305], ["H", "2i", 0.1936, 0.3318, 0.364], ["H", "2i", 0.2186, 0.6729, 0.2722], ["H", "2i", 0.2874, 0.8297, 0.6787], ["H", "2i", 0.3892, 0.8436, 0.9709], ["H", "2i", 0.4372, 0.1715, 0.4818], ["H", "2i", 0.451, 0.6125, 0.8557], ["P", "2i", 0.1167, 0.7381, 0.9627], ["O", "2i", 0.0252, 0.3359, 0.9077], ["O", "2i", 0.226, 0.5875, 0.9211], ["O", "2i", 0.2485, 0.8557, 1.0023], ["O", "2i", 0.3998, 0.1729, 0.082], ["O", "2i", 0.4183, 0.3687, 0.1929], ["Br", "2i", 0.3759, 0.2576, 0.7343]], "relaxed_in": "r²SCAN+rVV10", "starting_structure": "a measured one from the Crystallography Open Database"}, "ground_state": {"method": "r²SCAN+rVV10", "program": "our DFT code", "energy_above_hull_meV_per_atom": 172, "magnetic_order": "none"}, "notes_on_the_results": {"notes": ["What a shell has below the lowest energy that is counted, as in the 2s bands of N, O and F, is left out, so its count can be short. That limit may run through a band here, so the marks and centres of H 1s may depend on it."]}, "run_times": {"this_property": ["Our DFT code, r²SCAN+rVV10 single point with density of states (54 atoms, 48 k-points, 384-point k-mesh for the density of states): 1.7 min on 16 vCPUs (AMD EPYC)."]}}